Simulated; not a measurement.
{"formula": "BaAuSF", "space_group": "Cmme", "property": "point defect", "of": {"defect": "La on Ba's site"}, "method": {"name": "r²SCAN supercell at one k-point, searched from several starting structures in PBEsol, corrected for its size, and set against HSE06's band edges", "program": "VASP 6.6.1, with our DFT code for the band edges and the permittivity, and pydefect 0.10.1 for the correction"}, "notes": ["Charges from +1 to −1 were calculated, in a supercell of 48 atoms whose images lie 9.9 Å apart. There, at one mean-value k-point, away from Γ, VASP relaxed eleven defect structures with PBEsol, and then, with r²SCAN, the best at each charge that the defect held. A relaxation stops, often at its first step in the second functional, once it is predicted to gain under 4 meV more in the first or 8 meV in the second, and that gain is counted. One that runs out of steps may have up to 50 meV left. The size correction (after Kumagai and Oba) uses a static permittivity of 10.0 to 11.9 by axis.", "Where La has a partly filled d or f shell, its levels are less sure, since r²SCAN misplaces such a shell.", "Only the nearest neighbours are listed, so longer bonds may be left out.", "The remaining notes are on the crystal's structure and ground state.", "In our tests on compounds of Rh, Ir, Pd, Pt or Au with oxygen or a halogen, the gap in r²SCAN was typically 30 to 50% narrower than HSE06's, which may itself be too wide.", "With spin–orbit coupling a gap in r²SCAN is usually too narrow, so it needn't be nearer the real one than the gap without."], "caution": "Some of these results are doubtful; see the notes after them.", "structure": {"cell": {"a": 6.247, "b": 6.217, "c": 9.185}, "sites": [["Ba", "4g", 0, 0.25, 0.3389], ["Au", "4e", 0.25, 0.25, 0], ["S", "4g", 0, 0.25, 0.8078], ["F", "4b", 0.25, 0, 0.5]], "relaxed_in": "r²SCAN", "starting_structure": "a guess, made by putting other elements into another crystal's structure, and relaxing or resizing it with learned potentials"}, "values": {"host_band_gap_eV": 2.36, "stable_charges": [1, 0], "further_charges_may_be_stable": true, "transition_levels": [{"charges": "+1/0", "above_valence_band_eV": null, "below_conduction_band_eV": null}], "formation_energy_with_fermi_level_at_valence_band_top_eV": {"+1": -0.12, "0": null}, "formation_energy_with_fermi_level_in_mid_gap_eV": 1.06, "growth_for_these_energies": {"favours_the_defect": "most", "chemical_potentials_from_elements_at_0_K_eV": {"La": -5.32, "Ba": -4.06}, "in_equilibrium_with": ["elemental Au", "solid LaSF from the Materials Project"]}, "unpaired_electrons": {"+1": 0, "0": 1}}, "ground_state": {"method": "r²SCAN", "program": "our DFT code", "energy_above_hull_meV_per_atom": 0, "magnetic_order": "none"}, "notes_on_the_results": {"notes": ["Aligned by the mean electrostatic potential, HSE06's valence-band top lies 0.37 eV below r²SCAN's, and its conduction-band bottom 0.08 eV above r²SCAN's, whose gap is 1.91 eV with the supercell's settings. These values leave out spin–orbit coupling, which narrows the ground state's gap by 0.19 eV. Unless it is said below, a deep level stays put while those edges move, so its depth changes by that edge's shift.", "The charges' crossing (+1/−1) lies 1.82 eV above the valence-band top.", "At a charge of +1, it has 4 F at 2.39 Å and 4 S at 3.24 to 3.32 Å, where Ba had 4 F at 2.65 Å and 4 S at 3.39 Å. At a charge of −1, it has 4 F at 2.42 to 2.51 Å and 4 S at 2.79 to 3.44 Å, where Ba had 4 F at 2.65 Å and 4 S at 3.39 Å, and 2 S atoms have moved 0.6 to 0.8 Å off their sites. At a charge of 0 the defect has the localised electron. 94% of its orbital is on one La. The La's 4 bonds to F, of 2.39 Å, lengthen by 0.12 Å, and its 4 bonds to S, of 3.24 to 3.32 Å, lengthen by between 0.07 and 0.14 Å.", "The following capture's numbers are only for information, and aren't settled, since the energy of one of its two charges isn't. At a charge of 0 the defect can capture a hole from the valence-band top, which frees 1.62 eV. The atoms then move, by 2.5 amu^½ Å in mass-weighted distance, and give 0.53 eV to phonons, so the emission peaks at 1.08 eV. Of that relaxation, 0.21 eV is the correction for the cell's size, mostly for the ions' polarisation beyond it. The motion and its forces are only those within the cell. By the forces that set off that motion, the phonons' mean energy is 33 meV, and so the Huang–Rhys factor is 16. That makes the band 0.31 eV wide at half its height in the cold, and 0.42 eV at 300 K. The two states' parabolas cross 0.55 eV up, which is the classical barrier to capture without light. Any error in HSE06's gap passes into these energies.", "At a charge of 0 the electron settles on La, whose empty 4f levels r²SCAN puts too low, so that charge's energy and levels aren't settled. Whether a charge more negative than 0 is stable isn't known, since that turns on an energy that this method can't give.", "These numbers aren't settled, and are only for information. With the Fermi level at the valence-band top, the formation energy came out at 1.50 eV at a charge of 0 and 3.52 eV at −1. A localised carrier's energy is from an orbital of the distorted cell without it, and moves with its band edge from r²SCAN to HSE06. Counted from the valence-band top, the runs put the level (+1/0) at 1.62 eV and the level (0/−1) at 2.02 eV.", "F₂ is taken as no richer than at 1000 K and 1 bar, and all else is at 0 K. With the Fermi level less than 0.12 eV above the valence-band top its energy is below zero, so it would form until it had pushed the Fermi level back."], "on_the_method": {"known_error": "Twenty donors' levels were 0.15 eV from measured ones on average, but the seven deeper than 0.1 eV were 0.4 off and the worst 1.4; formation energies were 0.5 eV off for Schottky and Frenkel pairs, nearly all in halides, and a like calculation of neutral oxygen vacancies was 0.8 eV off."}}, "run_times": {"this_property": ["Our DFT code, HSE06 single point with band energies (8 atoms, 75 k-points, bands at 2 k-points): 29 s on 16 vCPUs (AMD EPYC).", "Our DFT code, r²SCAN single point with band energies (8 atoms, 128 k-points, bands at 4 k-points): 15 s on 4 vCPUs (Intel Xeon).", "Our DFT code, r²SCAN DFPT Γ-point phonons, permittivity and Born charges with their ground state (8 atoms, 72 k-points, further k-points of its own for the field's response): 55 s on 16 vCPUs (AMD EPYC).", "pydefect, finite-size charge corrections, 16 runs: 2 to 3 s each on 4 vCPUs, summing to 34 s.", "Its runs, timed or not, include those on the perfect crystal, and any on an element, but not those behind its hull of competing phases."]}}